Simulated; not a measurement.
{"formula": "Fr3ScS3", "space_group": "C2/m", "property": "electric field gradients and quadrupole couplings", "method": {"name": "r²SCAN+rVV10", "program": "dft", "known_error": "In our tests on 74 crystals, 83 quadrupole couplings of various elements lay typically 10% from the measured ones, and within 25% four times in five, though small ones can be far off."}, "notes": ["The gradients are for atoms at rest. Vzz is the tensor's principal value of largest size. A coupling is the size of eQVzz/h, for the isotope's tabulated quadrupole moment Q (Stone, IAEA, INDC(NDS)-0833, 2021). A site's number counts its element's sites in the structure's order.", "We haven't compared a gradient at Fr1, Fr2 and Fr3 with measurement, so the known error doesn't cover it.", "The values leave out spin–orbit coupling.", "The remaining notes are on the crystal's structure and ground state.", "Nearly all the compounds of Fr from which the hull is built are copies of like elements' compounds, so a missing competing phase is likelier than usual.", "The gap in r²SCAN+rVV10 is typically 20 to 30% too narrow, by our tests."], "caution": "Some of these results are doubtful; see the notes after them.", "values": {"sites": {"Fr1": {"Vzz_1e21_V_per_m2": -6.15, "asymmetry": 0.14}, "Fr2": {"Vzz_1e21_V_per_m2": -13.3, "asymmetry": 0.95}, "Fr3": {"Vzz_1e21_V_per_m2": -14.0, "asymmetry": 0.58}, "Sc": {"Vzz_1e21_V_per_m2": 3.51, "asymmetry": 0.28, "Vzz_axis": "at 89° to its shortest bond (to S)", "isotope": "45Sc", "quadrupole_coupling_size_MHz": 18.7, "highest_NQR_line_MHz": 3.97}, "S1": {"Vzz_1e21_V_per_m2": -1.29, "asymmetry": 0.15, "isotope": "33S", "quadrupole_coupling_size_MHz": 2.16, "highest_NQR_line_MHz": 1.08}, "S2": {"Vzz_1e21_V_per_m2": -1.77, "asymmetry": 0.92, "isotope": "33S", "quadrupole_coupling_size_MHz": 2.98, "highest_NQR_line_MHz": 1.68}}}, "structure": {"cell": {"a": 9.375, "b": 13.875, "c": 8.553, "beta": 104.26}, "sites": [["Fr", "4g", 0, 0.1765, 0], ["Fr", "4h", 0, 0.267, 0.5], ["Fr", "4i", 0.3786, 0, 0.1468], ["Sc", "4i", 0.1626, 0, 0.6464], ["S", "4i", 0.1012, 0, 0.3461], ["S", "8j", 0.2115, 0.3595, 0.2252]], "relaxed_in": "r²SCAN+rVV10", "starting_structure": "a guess, made by putting other elements into another crystal's structure, with its cell estimated from like compounds, by learned potentials and a fit to DFT's volumes"}, "ground_state": {"method": "r²SCAN+rVV10", "program": "dft", "energy_above_hull_meV_per_atom": 0, "magnetic_order": "none"}, "notes_on_the_results": {"notes": ["Where the asymmetry is near 1, Vzz's sign and axis say little."]}, "run_times": {"this_property": ["r²SCAN+rVV10 single point with electric field gradients (14 atoms, 84 k-points): 16 s on 16 vCPUs (Intel Xeon)."]}}